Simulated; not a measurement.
{"formula": "La5Pt2Si2", "space_group": "Cmce", "property": "orbital make-up of the electronic states", "method": {"name": "r²SCAN, with Löwdin's projections of the states", "program": "our DFT code", "known_error": "In our tests on 61 crystals, our DFT code and VASP agreed within 0.05 eV on a centre and 1 point on a share nine times in ten, but another choice of orbitals often changes a share by 10 to 60% of itself, and typically moves a centre by 0.1 eV, or by 0.3 for an early metal's d and 0.7 for a metal's p."}, "notes": ["Our DFT code projects the states on free atoms' orbitals, made orthogonal by Löwdin's method, and our own script averages over energy, so counts and shares are approximate.", "A shell's centre is the mean energy of the middle 80% of its filled states, over all its element's atoms, and its marks are the means around their 10% and 90% points. Its count includes its share of the bonds, so a formally empty shell has one too.", "Energies are from the Fermi level, and states are counted down to −12 eV, or −17 for La 5d and Si 3p. A shell may have gaps between its marks, so its centre is a mean and needn't be a level. Weight in a distant band can pull a mark far out, and the centre too.", "Densities of states are of both spins, and are converged to about 5%, except beside narrow peaks and in dips. Those at the Fermi level are averaged over about 0.1 eV, so beside a steep edge they take in its tail.", "The rest of the states lies in shells that aren't named, such as most elements' outer s, or in no orbital, as between the atoms. Most metals' empty p shells aren't projected on, so their neighbours' counts and shares take in part of that weight.", "The d shell of La is wide enough to take in part of the neighbours' states, so its weight in the filled states and at the Fermi level can be too high.", "The f shell of La is empty in the free atom, so its count is mixed in from other states, and its weight in the filled states and at the Fermi level depends much on the projection.", "These states are calculated without spin–orbit coupling, which would split Pt 5d."], "caution": "The crystal's structure or ground state is in some doubt; see the notes after the results.", "structure": {"cell": {"a": 15.563, "b": 7.909, "c": 7.979}, "sites": [["La", "4a", 0, 0, 0], ["La", "16g", 0.1426, 0.1749, 0.3344], ["Pt", "8d", 0.1964, 0, 0], ["Si", "8f", 0, 0.111, 0.6106]], "relaxed_in": "r²SCAN", "starting_structure": "a calculated one from the Alexandria database"}, "values": {"filled_shells": {"La 5d": {"electrons_per_atom": 2.1, "centre_eV": -2.13, "lower_mark_eV": -5.0, "upper_mark_eV": -0.2}, "La 4f": {"electrons_per_atom": 0.2, "centre_eV": -1.89, "lower_mark_eV": -3.9, "upper_mark_eV": -0.2}, "Pt 5d": {"electrons_per_atom": 8.9, "centre_eV": -3.45, "lower_mark_eV": -3.9, "upper_mark_eV": -2.9}, "Si 3p": {"electrons_per_atom": 2.9, "centre_eV": -2.01, "lower_mark_eV": -4.2, "upper_mark_eV": -0.7}}, "states_at_the_fermi_level_per_eV_per_atom": 0.9, "mean_states_per_eV_per_atom_in_ranges_from_the_fermi_level": {"−1.5 to 0 eV": 0.64, "−0.3 to 0 eV": 0.88, "0 to 0.3 eV": 0.88, "0 to 1.5 eV": 0.96}, "shares_at_the_fermi_level_percent": {"La 5d": 66, "Si 3p": 8, "La 4f": 7, "Pt 5d": 4, "the rest": 16}, "states_at_the_fermi_level_per_eV_per_atom_of_its_element": {"La 5d": 1.06, "La 4f": 0.11, "Pt 5d": 0.16, "Si 3p": 0.33}}, "ground_state": {"method": "r²SCAN", "program": "our DFT code", "energy_above_hull_meV_per_atom": 48, "magnetic_order": "ferromagnetic"}, "notes_on_the_results": {"notes": ["Within 1.5 eV of the Fermi level the density of states, per eV and atom and averaged over about 0.1 eV, is highest (1.25) at +0.95 eV. Within 1.5 eV of the Fermi level it is lowest (0.36) at −0.85 eV.", "The remaining notes are on the crystal's structure and ground state.", "DFT often gives a metal weak moments that the real one lacks, so this one's may not be real."]}, "run_times": {"this_property": ["Our DFT code, r²SCAN single point with density of states (18 atoms, 5×5×5 k-mesh, 900-point k-mesh for the density of states, spin-polarised): 2.9 min on 16 vCPUs (AMD EPYC)."]}}